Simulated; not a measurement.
{"formula": "NaLiIn2I4", "space_group": "P2/m", "property": "effective masses", "method": {"name": "r²SCAN+rVV10 without spin–orbit coupling or phonons, as the bare bands' conductivity masses, averaged over each edge's carriers at 300 K", "program": "The DFT code and BoltzTraP2 26.3.1", "known_error": "In our tests against HSE06 with spin–orbit coupling, r²SCAN's mean masses were 8% off for the electrons of 12 semiconductors and 13% off for the holes of nine, which were mostly too light."}, "notes": ["A carrier's mass is the harmonic mean over directions.", "The distance to the next band is the least at one k-point, among the states within 0.1 eV of the edge.", "Spin–orbit coupling on its heavy atoms can change the masses markedly.", "Coordinates of k are in the reciprocal axes of the conventional cell.", "The remaining notes are on the crystal's structure and ground state.", "The gap of a halide in r²SCAN+rVV10 is typically 25 to 35% too narrow, by our tests."], "values": {"electron_mass_mₑ": 0.44, "electron_masses_by_direction_mₑ": {"at 7° from [101]": 0.27, "along b": 0.62, "at 11° from [10−1]": 0.68}, "electron_density_of_states_mass_mₑ": 0.47, "effective_density_of_conduction_states_at_300_K_per_cm3": 8e+18, "conduction_bottom_at": "zone-boundary point k = (0.5, 0.5, −0.5)", "distance_to_the_next_conduction_band_eV": 0.22, "hole_mass_mₑ": 0.53, "hole_masses_by_direction_mₑ": {"normal to the ab plane": 0.26, "along b": 1.1, "along a": 1.1}, "hole_density_of_states_mass_mₑ": 0.68, "effective_density_of_valence_states_at_300_K_per_cm3": 1.4e+19, "valence_top_at": "zone-boundary point k = (0, 0, 0.5)", "distance_to_the_next_valence_band_eV": 0.81}, "structure": {"cell": {"a": 7.85, "b": 4.521, "c": 8.351, "beta": 108.12}, "sites": [["Na", "1a", 0, 0, 0], ["Li", "1e", 0.5, 0.5, 0], ["In", "1f", 0, 0.5, 0.5], ["In", "1g", 0.5, 0, 0.5], ["I", "2m", 0.2699, 0, 0.7863], ["I", "2n", 0.2481, 0.5, 0.2179]], "relaxed_in": "r²SCAN+rVV10", "starting_structure": "a calculated one from the Alexandria database"}, "ground_state": {"method": "r²SCAN+rVV10", "program": "dft", "energy_above_hull_meV_per_atom": 54, "magnetic_order": "none"}, "run_times": {"this_property": ["r²SCAN+rVV10 single point with band energies, 5 runs (8 atoms, 32 k-points): from 8 s (bands at 63 k-points) to 12 s (bands at 320 k-points) on 16 vCPUs (Intel Xeon), summing to 55 s.", "r²SCAN+rVV10 single point with band energies (8 atoms, 32 k-points, bands at 52 k-points): 21 s on 4 vCPUs (Intel Xeon).", "BoltzTraP2, band interpolation and Boltzmann transport (8 atoms, 3 bands, 623 irreducible k-points): 23 s on 4 vCPUs (AMD EPYC).", "Together these used 18 vCPU-minutes."]}}